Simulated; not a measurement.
{"subject": "Diffusion of one Pt adatom on Pt(111) with a quarter monolayer of O", "series": ["Adatoms on Pt(111) with a quarter monolayer of O, in which the adatom changes", "Pt adatoms on Pt(111), with a quarter monolayer of an adsorbate, in which the adsorbate changes"], "substrate": "The cell has Pt₆₄O₄ and one adatom, in 11.10 × 11.10 Å at 60°, and is 23.5 Å high. It was cut from the fcc crystal (a = 3.926 Å in r²SCAN+rVV10), with close-packed rows along x, and its lowest 32 atoms are held. The added element's arrangement is a chosen model, p(2×2) and begun in the fcc hollows, and wasn't compared with others, such as mixed, clustered or misfitted ones. The clean slab was relaxed in each semilocal method, also from one random shake, which found nothing lower by over 0.02 eV. No other reconstruction was tried, whatever the real face does.", "method": {"r²SCAN+rVV10": "Plane-wave PAW in the DFT code, with a cutoff of 570 eV (the middle of a smooth one), 3 × 3 k-points centred on Γ, Gaussian smearing of 0.15 eV extrapolated to zero, and a dipole correction. Spin is collinear, with a free moment. Each site and saddle is converged to 0.03 eV/Å on DFT's own forces, and each saddle's DFT curvature along its path is negative or nearly zero, unless a doubt says otherwise. Forces had an SCF tolerance of 1e-6 eV an atom, which is looser than the default. Each energy had the default, and the program's search for lower electronic states.", "PBEsol": "Converged in the same way at its own lattice constant (-0.2%), with a cutoff of 510 eV. Its points began at r²SCAN+rVV10's, and it had no search of its own for other sites or paths.", "RPBE": "Converged in the same way at its own lattice constant (+1.7%), with a cutoff of 510 eV. Its points began at r²SCAN+rVV10's, and it had no search of its own for other sites or paths.", "search": "The learned potential PET-MAD-S v1.6.0 and then PET-OMAD-S v1.0.0, corrected to this case's 33 r²SCAN+rVV10 points, proposed the structures. From 11 unlike places it found 5 sites and traced 10 paths between sites. Exchange with the surface's atoms isn't covered. Every energy here is DFT's, but which sites a saddle joins, and the stability of each point in other directions, rest on that corrected potential.", "left_out": "The energies have no zero-point or thermal part, and no spin–orbit coupling. The cell is neutral, and the surface has no defects but those named."}, "known_errors": ["No measurement on a strained, capped, alloyed or partly covered metal was compared. Against 87 measured barriers on flat faces, mostly of metals, r²SCAN+rVV10's median error is 26% (0.08 eV), more often too high than too low, which misses our mark of 20%. Between cases that share an adatom or a substrate and differ by over 0.1 eV, it has the right order in 169 of 186 pairs, with a mean error of 47% of the mean difference. The measurements have errors too, and those of different laboratories sometimes differ severalfold. On the 67 that all three have, the median errors are 25% in r²SCAN+rVV10, 26% in PBEsol and 19% in RPBE.", "Against 26 measured adsorption energies of metal atoms, nearly all on metals, r²SCAN+rVV10's median error is 26% (0.53 eV; always guessing the measured median gives 15%), and it binds too strongly in 21. That misses our mark of 10%.", "A harder search from other starts, begun on another potential, was made for 24 random cases of this sort. It changed none of 31 barriers by over 0.03 eV, and 2 more had a value in only one of the searches. Rearranged structures are only met by chance, and it met one over 0.1 eV below the usual search's lowest in 1 of those cases. In one its lowest site was 1.6 eV (20%) higher.", "In 15 random cases on flat metals, two more layers with a finer k-mesh and more vacuum changed barriers by a mean of 0.01 eV (2% of their mean size) and at most 0.03 eV, and adsorption energies by a mean of 0.04 eV (1% or less of their mean size) and at most 0.14 eV. In 1 case the larger cell gave no barrier. In one more the two cells' lowest sites were unlike structures, 2.8 eV apart.", "In 11 random cases on flat metals, a wider cell changed barriers by a mean of 0.01 eV (3% of their mean size) and at most 0.07 eV, and adsorption energies by a mean of 0.04 eV (1% of their mean size) and at most 0.11 eV. In one more the two cells' lowest sites were unlike structures, 1.1 eV apart."], "meanings": "An adsorption energy is from the clean slab and the free atom, and is negative where the atom binds. A barrier for hopping is the highest saddle on the lowest route that was found from the adatom's lowest site to a copy of it, less that site's energy. A structure counts as rearranged, and not as a site, if an atom of the slab has left its place, or if the adatom lies over 2 Å below where it would touch the slab from above (by covalent radii). The capping O isn't counted in that height, so a site may lie between the caps or under them. At a site the O may have moved to the next hollow, but not off the slab.", "doubts": ["Some of these results are doubtful; see the notes after them."], "energies_eV": {"barrier for hopping, in the easiest direction": {"r²SCAN+rVV10": 0.728, "PBEsol": 0.719, "RPBE": 0.747}, "adsorption energy": {"r²SCAN+rVV10": -4.253, "PBEsol": -4.526, "RPBE": -3.378}, "adsorption energy in the rearranged structure": {"r²SCAN+rVV10": -4.849}}, "agreement_between_methods": ["The barrier for hopping spans 0.028 eV among these 3 methods, or 4% of their mean size.", "The adsorption energy spans 1.148 eV among these 3 methods, or 28% of their mean size.", "They agree on the sign of each energy that more than one of them gives."], "rates_per_second": {"about": "At 25, 100, 250 and 400 °C, for crossing one copy of that saddle from the site that its barrier counts from, by transition-state theory with no tunnelling or recrossing. The prefactors haven't been checked against measurements, and an error of 0.1 eV in a barrier changes a rate 49-fold at 25 °C and 5.6-fold at 400 °C.", "hopping, in the easiest direction": {"prefactor": "6.2e12, 7.8e12, 1.1e13, 1.4e13 (assumed to be kT/h, so these rates may be tenfold off or more)", "r²SCAN+rVV10": "3.1e0, 1.1e3, 1.1e6, 5.0e7", "PBEsol": "4.4e0, 1.5e3, 1.3e6, 5.8e7", "RPBE": "1.5e0, 6.3e2, 6.9e5, 3.6e7", "fastest_over_slowest": "3, 2.4, 1.9, 1.6"}}, "routes_in_r²SCAN+rVV10": {"barrier for hopping, in the easiest direction": "Routes of this height span the whole plane. On the corrected potential one of them has 6 moves, of 1.5, 1.5, 0.7, 1.7, 1.7 and 0.7 Å, and advances by (-2.8, -4.8) Å. At its highest saddle it is mostly the surface's atoms that move."}, "sites_and_saddles_in_r²SCAN+rVV10": {"lowest site": {"nearest_neighbours_A": "1 O at 1.89, 2 Pt at 2.53, 1 Pt at 2.80, 1 Pt at 3.02", "height_over_the_clean_slab's_outermost_atom_A": 0.73, "most_displaced_atom_of_the_slab": "O, by 1.65 Å, with its neighbours 1 Pt at 1.89, 1 Pt at 1.97 Å", "adatom's_Bader_charge_e": 0.38, "adatom's_Hirshfeld_moment_muB": 0.0, "change_in_the_work_function_eV": -0.1, "atoms_around_the_adatom_A": "Pt 0.00 0.00 0.00; O 1.62 0.96 0.16; Pt -0.65 1.39 -2.01; Pt 0.79 -1.28 -2.04; Pt -1.97 -1.03 -1.70; Pt 2.13 1.28 -1.72; O -2.04 -2.81 -0.72; Pt -3.36 1.21 -1.87; Pt -0.62 -3.65 -1.86; Pt 3.53 -1.13 -1.90; Pt 0.75 3.65 -1.93"}, "saddle of the hop": {"energy_over_the_lowest_site_eV": 0.728, "place": "0.4 Å from an fcc hollow (above no atom of the second layer)", "nearest_neighbours_A": "1 O at 2.16, 1 Pt at 2.55, 1 Pt at 2.57, 1 Pt at 2.64", "height_over_the_clean_slab's_outermost_atom_A": 0.75, "most_displaced_atom_of_the_slab": "O, by 0.46 Å", "adatom's_Bader_charge_e": 0.21, "adatom's_Hirshfeld_moment_muB": 0.0, "change_in_the_work_function_eV": -0.41, "adatom's_rough_share_of_the_motion_along_the_path": 0.1, "atoms_around_the_adatom_A": "Pt 0.00 0.00 0.00; O 1.04 1.82 -0.52; Pt -0.34 1.54 -2.01; Pt 1.17 -1.05 -2.03; Pt -1.74 -0.93 -1.75; O -1.71 -2.66 -0.72; Pt 2.52 1.38 -1.87; Pt -3.04 1.41 -1.91; Pt -0.26 -3.44 -1.88"}, "rearranged structure": {"energy_over_the_lowest_site_eV": -0.596, "nearest_neighbours_A": "1 O at 1.88, 1 O at 1.89, 2 Pt at 2.59", "height_over_the_clean_slab's_outermost_atom_A": 0.85, "most_displaced_atom_of_the_slab": "O, by 2.05 Å, with its neighbours 1 Pt at 1.88, 1 Pt at 1.97 Å", "adatom's_Bader_charge_e": 0.75, "adatom's_Hirshfeld_moment_muB": 0.31, "cell's_moment_muB": 0.23, "change_in_the_work_function_eV": 0.03, "atoms_around_the_adatom_A": "Pt 0.00 0.00 0.00; O 0.03 1.88 0.00; O -0.03 -1.89 0.01; Pt -1.49 -0.13 -2.11; Pt 1.46 -0.07 -2.14; Pt 0.03 2.44 -1.90; Pt -0.06 -2.49 -1.87; Pt -2.72 2.31 -2.04; Pt 2.76 2.39 -2.06"}}, "clean_surface": {"work_function_eV": {"r²SCAN+rVV10": 5.88, "PBEsol": 5.82, "RPBE": 5.64}, "top_layer's_d_band_centre_from_the_Fermi_level_eV": {"r²SCAN+rVV10": {"Pt": -2.73}}}, "free_atom": {"moment_muB": {"r²SCAN+rVV10": 2.0, "PBEsol": 2.0, "RPBE": 2.0}, "has_fractional_occupations_in": ["PBEsol"]}, "notes_on_the_results": {"doubts": ["The search met a structure in which the atom has gone beneath the surface, or displaced or reacted with its atoms, and which is 0.60 eV lower in r²SCAN+rVV10. So any barriers are those of a metastable adatom, and the barrier to that structure, which wasn't calculated, may be lower.", "For the clean slab, the program warned in r²SCAN+rVV10 that it couldn't rule out a lower magnetic state.", "For the lowest site, saddle of the hop and rearranged structure, the program warned in r²SCAN+rVV10 that it couldn't confirm the electronic state as the lowest."]}, "run_times": ["r²SCAN+rVV10 relaxation of a bulk metal in the DFT code (1 atoms): 10 s on 8 vCPUs (AMD EPYC).", "r²SCAN+rVV10 relaxation of a clean slab (68 atoms): 1,327 s on 16 vCPUs (AMD EPYC).", "search for sites and paths on the learned potential PET-MAD-S v1.6.0 (69 atoms): 363 s on 8 vCPUs (Intel Xeon).", "r²SCAN+rVV10 single points that steer the search in the DFT code, 11 runs (69 atoms): 338 to 980 s each on 16 vCPUs (AMD EPYC, AMD EPYC 9755, Intel Xeon, Intel Xeon 6975P-C, Intel Xeon Platinum 8488C).", "search for sites and paths on the learned potential PET-OMAD-S v1.0.0, corrected to the DFT points so far, 3 runs (69 atoms): 195 to 367 s each on 8 vCPUs (AMD EPYC).", "r²SCAN+rVV10 points that settle a minimum, and its search for lower states, in the DFT code, 2 runs (69 atoms): 1,932 to 3,424 s each on 16 vCPUs (AMD EPYC, Intel Xeon).", "r²SCAN+rVV10 points that settle a saddle, and its search for lower states, in the DFT code, 3 runs (69 atoms): 2,339 to 6,868 s each on 16 vCPUs (AMD EPYC, Intel Xeon, Intel Xeon 6975P-C).", "r²SCAN+rVV10 single point of a clean slab, with the search for lower states, in the DFT code (68 atoms): 1,991 s on 16 vCPUs (Intel Xeon).", "r²SCAN+rVV10 states of a free atom in the DFT code (1 atoms): 323 s on 8 vCPUs (AMD EPYC).", "PBEsol relaxation of a bulk metal in the DFT code (1 atoms): 7 s on 8 vCPUs (AMD EPYC).", "PBEsol relaxation of a clean slab, 2 runs (68 atoms): 26 to 659 s each on 16 vCPUs (AMD EPYC, Intel Xeon).", "PBEsol single point of a clean slab, with the search for lower states, in the DFT code (68 atoms): 463 s on 16 vCPUs (AMD EPYC).", "PBEsol states of a free atom in the DFT code (1 atoms): 22 s on 8 vCPUs (AMD EPYC).", "PBEsol points that settle a minimum, and its search for lower states, in the DFT code (69 atoms): 1,106 s on 16 vCPUs (Intel Xeon).", "PBEsol points that settle a saddle, and its search for lower states, in the DFT code, 3 runs (69 atoms): 628 to 751 s each on 16 vCPUs (AMD EPYC, Intel Xeon).", "RPBE relaxation of a bulk metal in the DFT code (1 atoms): 8 s on 8 vCPUs (AMD EPYC).", "RPBE relaxation of a clean slab, 2 runs (68 atoms): 81 to 1,298 s each on 16 vCPUs (AMD EPYC, Intel Xeon).", "RPBE single point of a clean slab, with the search for lower states, in the DFT code (68 atoms): 526 s on 16 vCPUs (AMD EPYC).", "RPBE states of a free atom in the DFT code (1 atoms): 31 s on 8 vCPUs (AMD EPYC).", "RPBE points that settle a minimum, and its search for lower states, in the DFT code (69 atoms): 719 s on 16 vCPUs (Intel Xeon).", "RPBE points that settle a saddle, and its search for lower states, in the DFT code, 3 runs (69 atoms): 696 to 1,003 s each on 16 vCPUs (AMD EPYC, Intel Xeon)."]}